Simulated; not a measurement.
{"film": "amorphous In–Ga–Zn oxide (In:Ga:Zn = 2:1:1)", "defect": "one added H", "method": "Plane-wave PAW DFT in VASP 6.6.1, with the potentials In_d, Ga_d_GW, Zn, O and H, at 450 eV, in a periodic amorphous cell of about 72 metal atoms, made self-consistent at the one k-point (¼, ¼, ¼). Each run begins with a rough one in PBEsol, which in a charged cell gives a BRMIX warning, as it starts from neutral atoms. Every run is a single point at a structure that r²SCAN relaxed in our DFT code, in a cell that a learned potential had quenched. A defect's structure is a minimum from a search about one site. It needn't be the lowest there, nor its charge the stable one. The cell has one defect for about 100 O, and a uniform background cancels any charge. Its O are matched to the perfect film's by the least movement, which also names any vacant site, and a distance from the defect is from the nearest of that site and its H. r²SCAN and LAK are meta-GGAs, and HSE06 is a screened hybrid. A hyperfine coupling, as ESR or ENDOR sees it, is between the cell's one unpaired electron and a nucleus, with the atoms at rest, scalar relativity and no spin–orbit coupling. It has an isotropic (Fermi contact) part and a dipolar one, and its principal values include both. The core's polarisation is included for O, and left out for the metals. The nuclear g-factors are 5.586 for ¹H, −0.758 for ¹⁷O, 1.231 for ¹¹⁵In, 1.344 for ⁶⁹Ga and 0.350 for ⁶⁷Zn, from PySCF's table. An atom's spin is that within its own sphere, so the atoms' spins add up to less than one, and H's small sphere holds only about 37% of a neutral H atom's. The spread is the share of the atoms over which the spin lies, by the participation ratio of their spins' sizes. The pattern's standard deviation is that in field of all the ESR lines together, resolved splittings included, from the couplings of all the cell's In, Ga and H, taken as those isotopes, over all directions, at a g of 2 and in a much greater field. It isn't one line's width, and where one nucleus gives most of it, ESR may see separate lines. In, Ga and Zn count as bonded to O within 2.65, 2.35 and 2.5 Å, and to H within 2.45, 2.2 and 2.25, and H to O within 1.3. Sites with no such form, which can be most of them, give no value. Two sites that lead to one form count once, and a quantity is over those that have it in all its methods.", "film's_making": "The film is modelled by 8 cubic, periodic and stoichiometric cells of 171 atoms, with no surface and no hydrogen of their own. A learned potential cooled each from a melt, at 10 K/ps from 1,900 to 700 K, at no pressure. r²SCAN relaxed the cells to zero pressure, though a cube keeps a shear stress of about 1 GPa, and aged them: it put a vacancy (neutral, and +2) or a proton at each O, or a hydride beside each metal atom, relaxed, undid that and relaxed again, and kept any form that was over 0.04 eV lower with no O–O or metal–metal bond. A wider search can still find lower ones. A sputtered or ALD film isn't made so, and its structure may differ.", "known_errors": "Such a form is almost never the stable one, and many sites have none. Of about 2,100, 99% lay over the mean of the two neighbouring charges in HSE06, and a neutral H atom by 1.7 to 3.2 eV. In eight small radicals in r²SCAN, each element's largest principal values were on average within 3% of those of PySCF with all electrons. In another, whose spin lies in a p orbital of O, r²SCAN's isotropic part there was 50% too large, and HSE06's 4%. At a Zn with spin in its d shell, the core's term that is left out can exceed the isotropic coupling. In six defects' cells in r²SCAN, four k-points moved the largest isotropic coupling by at most 3%, though in three the gap closed, so a larger cell, which wasn't tried, might not hold the electron so. LAK's and HSE06's values are at r²SCAN's structure, and would differ at their own. No second code has repeated a film.", "lab_check": "Against the largest principal values at ten nuclei, of interstitial Zn in ZnSe, H in CaF₂, muonium in MgO and the radicals ZnH, GaO and InO, HSE06's median miss was 5%, with eight within 30%, which passes our bars of 15% and three quarters. r²SCAN's was 5%, and LAK's 6%. But the only Ga and In among them, in GaO and InO, were 46 and 68% too small in HSE06, 30 and 44% in r²SCAN, and 10 and 12% in LAK. We found no measured coupling of a vacancy, or in a film.", "summary_of": "Hyperfine couplings", "density_g/cm³": 6.1, "cells": 4, "the standard deviation of the whole ESR pattern at charge 0 (with a neutral H atom or a hole on O), in mT": {"values": 5, "how_many_of_those_are_of_a_form_that": {"relaxes to another structure in HSE06, and ionises": 2}, "mean": {"r²SCAN": 28.3, "LAK": 26.7, "HSE06": 33.7}, "standard_deviation": {"r²SCAN": 17.6, "LAK": 15.9, "HSE06": 23.3}, "least": {"r²SCAN": 18.5, "LAK": 17.4, "HSE06": 21.5}}, "¹H's isotropic coupling at an H that isn't a hydroxyl's at charge 0 (with a neutral H atom or a hole on O), in MHz": {"values": 5, "how_many_of_those_are_of_a_form_that": {"relaxes to another structure in HSE06, and ionises": 2}, "mean": {"r²SCAN": 789, "LAK": 768, "HSE06": 899}, "standard_deviation": {"r²SCAN": 215, "LAK": 219, "HSE06": 176}, "least": {"r²SCAN": 561, "LAK": 543, "HSE06": 676}}}